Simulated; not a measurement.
{"formula": "SrMgSi", "space_group": "Pnma", "property": "band gap under pressure", "method": {"name": "r²SCAN, from cells of slightly less and more volume with the shape and atoms relaxed, at 0 K", "program": "dft", "known_error": "In our tests of r²SCAN on nine mostly stiff crystals without moments, the gap's dE/d ln V was on average 1.0 eV from the measured one and its dE/dP 7 meV per GPa, though a soft crystal's error per GPa can be many times that."}, "notes": ["The remaining notes are on the crystal's structure and ground state.", "A real form can lie above another if it is made at high pressure or temperature. DFT can also misrank two forms, as r²SCAN puts rutile above anatase, and hcp Co above bcc."], "caution": "Some of these results are doubtful; see the notes after them.", "values": {"gap_slope_with_pressure_meV_per_GPa": -35.1, "gap_slope_with_log_volume_eV": 1.56, "least_direct_gap_slope_with_log_volume_eV": 0.51, "hydrostatic_bulk_modulus_GPa": 44.4}, "structure": {"cell": {"a": 7.82, "b": 4.597, "c": 8.476}, "sites": [["Sr", "4c", 0.0139, 0.25, 0.1843], ["Mg", "4c", 0.1427, 0.25, 0.5646], ["Si", "4c", 0.2824, 0.25, 0.8923]], "relaxed_in": "r²SCAN", "starting_structure": "a calculated one from the Materials Project"}, "ground_state": {"method": "r²SCAN", "program": "dft", "energy_above_hull_meV_per_atom": 12, "band_gap_eV": 0.24, "magnetic_order": "none"}, "notes_on_the_results": {"notes": ["With 1% less and more volume (steps of 0.01 in ln V), and the shape and atoms relaxed, the pressure changes by +0.45 and −0.44 GPa, which is a bulk modulus of 44.4 GPa. Each 1% of volume changes a by 0.28%, b by 0.19% and c by 0.52%.", "The r²SCAN gap changes by −15 meV when squeezed and by +16 meV when stretched, so dE/d ln V is 1.56 eV and dE/dP is −35.1 meV per GPa.", "The least direct gap changes by −5 meV when squeezed and by +6 meV when stretched, so its dE/d ln V is 0.51 eV and its dE/dP is −11.4 meV per GPa.", "A slope of under 1 eV in the volume is within the method's error, so even its sign is unsure.", "The remaining notes are on the crystal's structure and ground state.", "The crystal lies 12 meV per atom above another structure of this formula, one built by analogy with a form of BaMgSi, in space group P4/nmm.", "In r²SCAN, a gap as narrow as this crystal's is often half the real one, or less."]}, "run_times": {"this_property": ["r²SCAN relaxation in a fixed cell, 6 runs (12 atoms, 128 k-points): from 6 s (1 step) to 13 s (4 steps) on 16 vCPUs (AMD EPYC), summing to 54 s.", "r²SCAN single point with band energies, 3 runs (12 atoms, 90 k-points, bands at 113 k-points): 11 to 12 s each on 16 vCPUs (AMD EPYC), summing to 34 s.", "Together these used 23 vCPU-minutes."]}}